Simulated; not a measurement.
{"formula": "CaMgPt", "space_group": "P-62m", "property": "Bader charges", "method": {"name": "r²SCAN, with Bader's analysis of the density", "program": "our DFT code", "known_error": "In our tests on over 100 crystals, our DFT code's and VASP's mean charges of an element differed by 0.01 e in the median, and by about 0.3 e at most, in perchlorates, where our DFT code's match a calculation with all the electrons."}, "notes": ["Sites are numbered by element in the order of the structure's list, and are given only where an element's atoms differ by 0.05 e or more.", "A Bader charge is not an oxidation state: in a salt it's usually smaller, and in an alloy it also counts how the atoms share the space.", "Our own script averages the atoms' charges, and gives any maximum of the density on a bond between two like atoms of a non-metal or metalloid to those atoms.", "Electrons between the atoms, as in an electride, count as an atom's unless the density has a maximum there.", "The values leave out spin–orbit coupling."], "caution": "The crystal's structure or ground state is in some doubt; see the notes after the results.", "structure": {"cell": {"a": 7.269, "c": 4.241}, "sites": [["Ca", "3f", 0.414, 0, 0], ["Mg", "3g", 0.7558, 0, 0.5], ["Pt", "1a", 0, 0, 0], ["Pt", "2d", "1/3", "2/3", 0.5]], "relaxed_in": "r²SCAN", "starting_structure": "a calculated one from the Open Quantum Materials Database"}, "values": {"mean_charges_e": {"Ca": 1.35, "Mg": 1.42, "Pt": -2.77}, "charges_of_unlike_sites_e": {"Pt1": -3.34, "Pt2": -2.49}, "mean_basin_volumes_Å3": {"Ca": 13.9, "Mg": 7.8, "Pt": 42.9}}, "ground_state": {"method": "r²SCAN", "program": "our DFT code", "energy_above_hull_meV_per_atom": 10, "magnetic_order": "none"}, "notes_on_the_results": {"notes": ["The remaining notes are on the crystal's structure and ground state.", "The crystal lies 10 meV per atom above another structure of this formula, one built by analogy with a form of CaMgPd, in space group Pnma."]}, "run_times": {"this_property": ["Our DFT code, r²SCAN single point with Bader charges (9 atoms, 588 k-points): 28 s on 4 vCPUs (AMD EPYC)."]}}